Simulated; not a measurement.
{"material": "amorphous Al₅₀Hf₅₀ oxynitride with 14% N", "family": "amorphous high-κ oxides", "design": {"base": "Hf", "second": "Al", "second_percent": 50, "third": null, "third_percent": 0, "fourth": null, "fourth_percent": 0, "nitrogen": 14}, "nominal_atomic_percent": {"Al": 18.97, "Hf": 18.97, "N": 8.69, "O": 53.37}, "method": "One cell of this glass, which learned potentials quenched from the melt and DFT then relaxed. One cell's values scatter about the glass's. Springs kept the hot anions from pairing. So fast a quench leaves more disorder than a real glass has, and the composition may really crystallise or unmix. VASP then calculated the cells in r²SCAN+rVV10 at one k-point, without spin. A cell counts as relaxed if no force is over 0.15 eV/Å. A learned potential proposes how the ions follow a strain or a field, and directions in which it slides are pinned. That can leave one cell's modulus a fifth too high. The moduli are Voigt's averages, an upper bound. Neighbours are counted within 1.32 times the cation's usual distance to its three nearest anions, and their means are over the cations. The mean bond length averages each kind of bond's median. The formation energy is from the elements' crystals and molecules, whose runs had their own cutoff and k-meshes, with no correction. The electrons' responses are plain r²SCAN's. The spectrum is of independent electrons on a finer mesh, with the empty bands raised by HSE06's shift. Tauc's line is fitted where α is 30,000 to 200,000 per cm, and no gap is given where it ends well below the cells' lowest transitions. The index is at 633 nm, from ε∞ in a finite field, with that spectrum's dispersion.", "check_against_measurements": {"summary": "Against measurements on dense films and bulk glasses of oxides and oxynitrides, this method's mean error, and its root-mean-square error in a change, were: density 1% low and 5% (45 cases); Young's modulus 18% low and 21% (29 cases); index 1% high and 3% (34 cases); dielectric constant κ 3% low and 37% (76 cases); Tauc gap 13% low and 23% (31 cases, and 1 with no value). Over amorphous materials of all sorts, they were 1% high and 2% for 50 bond lengths, and 1% high and 13% for 53 coordination numbers. No formation energy or thermal conductivity was compared.", "properties": {"density": {"bar": "met", "least_change_taken_as_resolved": "12%"}, "Young's modulus": {"bar": "missed, with an error in a change of 21% (23% among films), against a bar of 11% and 64% for predicting no change", "least_change_taken_as_resolved": "26%"}, "refractive index": {"bar": "missed, with an error in a change of 4.1% among films, against a bar of 3.5% and 19% for predicting no change", "least_change_taken_as_resolved": "7%"}, "dielectric constant κ": {"bar": "missed, with an error in a change of 37% (45% among films), against a bar of 15% and 90% for predicting no change", "least_change_taken_as_resolved": "57%"}, "Tauc gap": {"bar": "missed, with an error in a change of 23%, against a bar of 9% and 39% for predicting no change", "least_change_taken_as_resolved": "26%"}, "mean bond length": {"bar": "missed, with an error in a change of 2.7% among films, against a bar of 2% and 22% for predicting no change", "least_change_taken_as_resolved": "4%"}, "mean coordination number": {"bar": "missed, with an error in a change of 13% (15% among films), against a bar of 10% and 69% for predicting no change", "least_change_taken_as_resolved": "17%"}}}, "atoms_in_the_cell": {"Al": 18, "Hf": 19, "N": 8, "O": 53}, "density_g_per_cm3": 6.819, "youngs_modulus_gpa": 158.623, "mean_coordination": 5.324, "mean_bond_length_angstrom": 1.985, "formation_energy_ev_per_atom": -3.204, "static_dielectric_constant": 13.227, "refractive_index": 1.977, "tauc_gap_ev": 4.52, "bulk_modulus_gpa": 133.272, "shear_modulus_gpa": 60.932, "electronic_dielectric_constant": 3.786, "hse06_gap_between_levels_at_gamma_ev": 3.992, "failures": [], "structure_from_the_learned_potential": {"cubic_cell_side_angstrom": 10.563, "positions_angstrom": {"Al": [[4.464, 9.186, 4.272], [2.475, 3.753, 5.742], [9.863, 8.922, 8.799], [6.3, 4.967, 7.388], [10.48, 4.833, 9.121], [4.388, 7.379, 7.126], [7.945, 4.635, 9.727], [4.627, 1.259, 5.791], [10.139, 2.816, 4.211], [8.904, 4.004, 6.564], [8.963, 3.192, 1.658], [5.305, 3.041, 9.819], [2.182, 0.851, 6.931], [6.26, 5.165, 1.379], [2.177, 3.118, 8.86], [2.394, 7.878, 9.538], [6.428, 0.535, 0.74], [1.726, 5.959, 7.108]], "Hf": [[3.726, 7.819, 1.646], [7.11, 1.268, 3.512], [9.757, 10.265, 2.32], [7.047, 7.852, 9.523], [9.229, 6.818, 1.291], [1.892, 0.059, 3.806], [6.964, 9.598, 6.62], [4.759, 10.144, 8.969], [1.383, 5.273, 3.333], [9.901, 9.763, 5.42], [1.239, 2.418, 1.603], [3.236, 4.909, 0.324], [7.559, 4.779, 4.26], [7.231, 7.985, 3.702], [4.35, 2.952, 2.816], [9.047, 6.966, 6.73], [9.616, 1.753, 7.778], [4.428, 5.962, 4.526], [1.289, 0.227, 9.839]], "N": [[9.72, 2.501, 5.974], [9.188, 5.433, 5.401], [8.246, 2.969, 3.413], [2.551, 4.088, 2.0], [9.134, 3.707, 8.433], [8.245, 8.359, 5.44], [0.32, 9.313, 3.723], [5.538, 8.47, 8.039]], "O": [[2.207, 5.812, 5.414], [7.764, 6.097, 2.576], [7.087, 3.993, 6.162], [3.573, 10.523, 5.168], [1.174, 3.59, 4.582], [8.654, 0.15, 4.062], [4.178, 7.869, 5.453], [0.153, 6.129, 7.913], [9.023, 8.118, 10.238], [6.235, 9.5, 10.496], [0.945, 0.029, 1.227], [6.417, 6.431, 4.815], [2.824, 7.112, 7.99], [2.271, 1.932, 10.4], [7.13, 6.165, 0.037], [3.231, 2.183, 6.42], [6.394, 4.054, 8.911], [5.62, 1.311, 9.881], [8.404, 0.331, 6.834], [2.827, 1.618, 2.835], [3.545, 9.019, 10.334], [9.972, 0.122, 9.101], [9.505, 5.388, 10.436], [5.324, 8.025, 2.965], [7.572, 3.837, 0.776], [1.959, 4.216, 7.385], [10.438, 3.919, 2.522], [7.539, 6.171, 7.963], [0.258, 6.58, 2.35], [8.17, 8.67, 8.082], [3.796, 4.026, 4.575], [5.661, 4.697, 3.084], [3.805, 3.693, 9.218], [10.407, 8.545, 7.035], [5.498, 2.045, 4.517], [1.408, 4.357, 9.885], [10.034, 2.254, 0.635], [3.239, 9.347, 2.935], [0.949, 8.766, 9.494], [5.468, 0.487, 7.151], [6.161, 9.804, 4.6], [1.143, 1.768, 8.14], [3.077, 6.528, 3.078], [5.009, 3.722, 0.872], [7.938, 0.649, 1.612], [2.864, 10.484, 8.28], [0.25, 1.424, 3.232], [4.824, 5.694, 6.791], [8.523, 8.56, 2.248], [4.801, 6.242, 0.9], [1.06, 0.309, 5.758], [5.567, 1.308, 2.09], [2.396, 6.778, 0.322]]}}, "structure_relaxed_by_dft": {"cubic_cell_side_angstrom": 10.561, "positions_angstrom": {"Al": [[4.468, 9.185, 4.268], [2.481, 3.76, 5.742], [9.858, 8.919, 8.788], [6.299, 4.973, 7.385], [10.481, 4.836, 9.117], [4.378, 7.382, 7.126], [7.947, 4.635, 9.735], [4.629, 1.269, 5.796], [10.142, 2.807, 4.209], [8.912, 4.003, 6.554], [8.969, 3.186, 1.66], [5.309, 3.042, 9.817], [2.182, 0.856, 6.942], [6.264, 5.165, 1.382], [2.179, 3.116, 8.855], [2.386, 7.882, 9.537], [6.403, 0.527, 0.743], [1.722, 5.966, 7.108]], "Hf": [[3.717, 7.82, 1.639], [7.099, 1.248, 3.508], [9.754, 10.277, 2.313], [7.044, 7.853, 9.515], [9.215, 6.812, 1.288], [1.902, 0.055, 3.807], [6.957, 9.597, 6.626], [4.754, 10.148, 8.977], [1.383, 5.281, 3.351], [9.904, 9.774, 5.413], [1.253, 2.422, 1.615], [3.239, 4.908, 0.32], [7.555, 4.762, 4.258], [7.233, 7.973, 3.701], [4.341, 2.962, 2.815], [9.039, 6.964, 6.718], [9.6, 1.763, 7.785], [4.436, 5.986, 4.508], [1.276, 0.236, 9.844]], "N": [[9.721, 2.488, 5.973], [9.204, 5.428, 5.38], [8.26, 2.952, 3.414], [2.567, 4.091, 2.005], [9.125, 3.726, 8.426], [8.24, 8.371, 5.438], [0.327, 9.304, 3.72], [5.532, 8.469, 8.045]], "O": [[2.197, 5.819, 5.413], [7.761, 6.084, 2.577], [7.098, 3.999, 6.163], [3.591, 10.53, 5.159], [1.179, 3.582, 4.581], [8.668, 0.159, 4.058], [4.176, 7.88, 5.454], [0.145, 6.13, 7.909], [9.025, 8.106, 10.222], [6.22, 9.49, 10.501], [0.959, 0.026, 1.239], [6.435, 6.426, 4.828], [2.818, 7.116, 7.991], [2.267, 1.941, 10.399], [7.138, 6.16, 0.035], [3.227, 2.188, 6.419], [6.398, 4.062, 8.91], [5.636, 1.315, 9.879], [8.384, 0.345, 6.832], [2.826, 1.62, 2.829], [3.531, 9.026, 10.332], [9.96, 0.118, 9.083], [9.511, 5.375, 10.439], [5.305, 7.974, 3.001], [7.574, 3.838, 0.785], [1.954, 4.221, 7.383], [10.451, 3.903, 2.513], [7.527, 6.188, 7.952], [0.238, 6.566, 2.355], [8.161, 8.686, 8.075], [3.796, 4.046, 4.575], [5.663, 4.698, 3.082], [3.811, 3.675, 9.2], [10.402, 8.539, 7.028], [5.501, 2.05, 4.517], [1.41, 4.357, 9.885], [10.021, 2.203, 0.652], [3.253, 9.348, 2.928], [0.946, 8.776, 9.485], [5.466, 0.488, 7.153], [6.173, 9.8, 4.572], [1.137, 1.773, 8.144], [3.061, 6.527, 3.069], [5.005, 3.73, 0.867], [7.905, 0.614, 1.625], [2.866, 10.492, 8.288], [0.263, 1.413, 3.24], [4.826, 5.701, 6.785], [8.542, 8.547, 2.254], [4.809, 6.244, 0.913], [1.072, 0.298, 5.766], [5.551, 1.318, 2.085], [2.399, 6.775, 0.32]]}}, "run_times": ["melt and quench on the learned potential PET-MAD-S 1.6 (with VASP's single points, to correct its pressure), 6 runs (95 to 100 atoms): 3,205 to 7,078 s each on 4 vCPUs (AMD EPYC, Intel Xeon).", "r²SCAN+rVV10 relaxation in VASP, 6 runs (95 to 100 atoms): 270 to 434 s each on 16 vCPUs (AMD EPYC, Intel Xeon).", "r²SCAN response to a field in VASP, 4 runs (98 to 100 atoms): 743 to 1,526 s each on 16 vCPUs (AMD EPYC, Intel Xeon).", "r²SCAN+rVV10 force constants in VASP, 4 runs (98 to 100 atoms): 282 to 608 s each on 16 vCPUs (AMD EPYC, Intel Xeon).", "r²SCAN+rVV10 elastic constants in VASP, 6 runs (95 to 100 atoms): 812 to 1,245 s each on 16 vCPUs (AMD EPYC, Intel Xeon).", "HSE06 levels in VASP, 4 runs (98 to 100 atoms): 133 to 261 s each on 16 vCPUs (AMD EPYC, Intel Xeon).", "r²SCAN optical spectrum in VASP, 4 runs (98 to 100 atoms): 331 to 812 s each on 16 vCPUs (AMD EPYC, Intel Xeon)."]}